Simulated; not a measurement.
{"formula": "Y4BBr6", "space_group": "C2/c", "property": "band gap", "method": {"name": "HSE06, without phonons or spin–orbit coupling", "program": "dft", "known_error": "In our tests HSE06 left no gap in two magnets that are measured to have one of about 1 eV or more."}, "notes": ["The calculation keeps the crystal's symmetry, so it could miss a gap that needs orbitals or charges to order, or atoms to pair.", "The remaining notes are on the crystal's structure and ground state.", "Without a U, r²SCAN+rVV10 can turn an insulating oxide or halide with moments into a metal.", "r²SCAN+rVV10 can give a metal moments that are too large, or that the real one lacks, and can choose the wrong order."], "values": {"band_gap_eV": 0.0}, "structure": {"cell": {"a": 17.75, "b": 11.13, "c": 12.489, "beta": 97.72}, "sites": [["Y", "8f", 0.0312, 0.112, 0.0902], ["Y", "8f", 0.0358, 0.3511, 0.6062], ["Y", "8f", 0.0941, 0.1228, 0.8115], ["Y", "8f", 0.1676, 0.1212, 0.5497], ["B", "8f", 0.0372, 0.1254, 0.6064], ["Br", "8f", 0.0374, 0.3781, 0.1078], ["Br", "8f", 0.1093, 0.3838, 0.823], ["Br", "8f", 0.1113, 0.14, 0.3173], ["Br", "8f", 0.1815, 0.1319, 0.0318], ["Br", "8f", 0.1815, 0.3767, 0.5348], ["Br", "8f", 0.2463, 0.1206, 0.7548]], "relaxed_in": "r²SCAN+rVV10", "starting_structure": "a measured one from the Crystallography Open Database"}, "ground_state": {"method": "r²SCAN+rVV10", "program": "dft", "energy_above_hull_meV_per_atom": 0, "band_gap_eV": 0.0, "magnetic_order": "ferromagnetic", "kind_of_order_is_decided_in_this_method": false}, "notes_on_the_results": {"notes": ["Neither spin has a gap at the Fermi level in HSE06.", "The remaining notes are on the crystal's structure and ground state.", "An estimate puts this formula's other structure higher. It rests on a stored DFT result in the DFT code's r²SCAN, shifted by a fit to the scale of the DFT code's r²SCAN+rVV10. Only the shift depends on a structure that a learned potential relaxed.", "The ground state's Fermi level lies about 0.5 eV above a gap of about 0.6 eV, with 4 electrons between them for every 44 atoms."]}, "run_times": {"this_property": ["HSE06 single point with band energies (44 atoms, 4 k-points, bands at 5 k-points, spin-polarised): 94 s on 32 vCPUs (AMD EPYC)."]}}